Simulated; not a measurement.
{"material": "amorphous SiO₂/largely crystalline HfO₂ with an oxide layer of 75% Tl and 25% Lu", "family": "dipole layers between amorphous silica and largely crystalline hafnia", "design": {"dopant": "Tl", "codopant": "Lu", "share": 25}, "added_cations_1e14_per_cm2": {"Lu": 1.81, "Tl": 5.44}, "method": "Learned potentials made this structure. NEP89 quenched the two films, and PET-MAD relaxed them, and then, with every mass set to 25 u, melted the middle of the stack at 5000 K, held it at 3200 K for 4.5 ps, cooled it to 1400 K in 9 ps and then to 100 K, and relaxed it. r²SCAN at 500 eV (PAW, Γ point, dipole correction) then relaxed it for up to 12 steps, towards 0.12 eV/Å. Atoms tagged 0 stayed where the potentials put them, and those tagged 2 moved as one body. The undoped stacks' and crystalline oxides' values were calculated beforehand in the DFT code, with the same PAW files. A threshold shift is the vacuum step of a blank, which is the same stack with a layer of HfO₂, less this stack's.", "check_against_measurements": "This method missed its check: for six elements, differences between mean shifts were 0.32 V off, where 0.25 was allowed and predicting no change gives 0.44. That supports a large change's direction, and not its size. The other quantities are unchecked. No measured shift was compared for Lu. No measured shift was compared for Tl.", "limits": "There is no silicon channel, gate metal or fixed charge, and the layer was put at the interface by hand. The potentials have no explicit long-range electrostatics. PET-MAD's energies favour large dipoles more than r²SCAN's do, so it probably exaggerates differences between layers. The slab's free faces can set its gap. The melt's height is fixed by an assumed volume for each oxide, which the added thickness mostly repeats.", "note": "This is one small glass. Its step scatters from glass to glass by 0.6 to 1.2 V, depending on the layer, so only the mean of many is a prediction. A state's shares are as the DFT code divides it among the atoms, and another division would give other shares.", "zero_of_the_shifts": "The blank only adds HfO₂ to HfO₂, which should shift nothing, yet its vacuum step lies 0.26 ± 0.05 V from that of the stack with no layer, for an unknown cause. So the zero of these shifts is unsure by about that much, and those from the blank were mostly more negative than the measured ones.", "threshold_shift_of_all_cells_V": {"mean": -0.872, "standard_error": 0.071, "cells": 125, "mean_from_the_stack_with_no_layer": -0.607}, "r2SCAN": {"vacuum_step_hafnia_less_silica_eV": -1.315, "slab_gap_eV": 3.256, "highest_filled_state_shares": {"O": 0.62, "Si": 0.01, "Hf": 0.02, "Tl": 0.33, "Lu": 0.02}, "lowest_empty_state_shares": {"O": 0.39, "Si": 0.03, "Hf": 0.05, "Tl": 0.53, "Lu": 0.01}, "threshold_shift_V": -0.58, "largest_force_left_eV_per_angstrom": 0.036, "dopants": {"Lu": {"effective_coordination_number": 4.34, "oxygen_bond_angstrom": 2.137, "share_of_its_oxygens_on_Si": 0.33, "share_of_its_oxygens_on_Hf": 0.67}, "Tl": {"effective_coordination_number": 3.58, "oxygen_bond_angstrom": 2.605, "share_of_its_oxygens_on_Si": 0.33, "share_of_its_oxygens_on_Hf": 0.67}}, "Si_O_Si_bridges": 46, "oxygens_on_one_Si": 4, "O_O_bonds": 0}, "structure_from_the_learned_potentials": {"cell_angstrom": [10.5, 10.5, 29.0], "elements": "O O O O Si Si O Si Si Si Si O O Si O O O O Si O O O Si O O O Si Si O Si Si Si Si O O O O Si O O O Si O Si O O O O Si O O O O O O Si Si O Si O O O O O Si O O O O Si O O Hf O O O O O O O O O O O O O O Hf O Hf O Hf O O Hf O O O O O Hf Hf O Hf O O O O O Hf O Hf Hf Hf O Hf O Hf O Hf O O O O O O Hf Hf Hf O Hf O O O Hf Hf Hf O O O O Hf Hf O O Tl Tl O Tl O Tl O Lu O O Tl Lu Tl", "tags": "11100110101111110100100100100100010101110111101110000011010011101010010111211112112221122211221212112121222222211222121212121112221211212112111211111111111111", "positions_angstrom": [[1.179, 3.412, 10.626], [9.814, 7.793, 14.724], [0.876, 4.467, 13.022], [1.158, 9.436, 7.226], [10.282, 9.322, 8.032], [7.1, 5.954, 12.325], [1.967, 9.746, 12.767], [3.871, 9.848, 6.54], [0.673, 3.084, 12.139], [7.702, 5.45, 6.492], [4.015, 0.184, 9.505], [4.464, 7.036, 10.868], [1.164, 5.995, 10.878], [8.99, 8.333, 13.468], [3.822, 7.965, 13.281], [9.585, 2.738, 12.316], [6.388, 6.367, 6.292], [0.105, 0.448, 11.33], [8.786, 3.986, 8.885], [4.925, 8.612, 6.37], [10.195, 4.741, 9.045], [4.45, 1.598, 8.862], [5.206, 7.167, 7.053], [7.978, 10.177, 10.967], [5.641, 7.363, 8.618], [8.546, 9.056, 5.452], [4.284, 6.678, 12.43], [4.771, 2.083, 7.348], [7.656, 3.997, 5.757], [1.113, 4.8, 9.764], [1.164, 9.407, 5.614], [3.706, 4.853, 7.948], [9.131, 0.048, 5.855], [4.831, 4.969, 9.164], [3.899, 6.18, 7.013], [8.15, 3.503, 10.236], [9.299, 10.493, 7.485], [8.08, 3.096, 11.779], [6.01, 10.396, 13.021], [5.64, 6.058, 13.042], [9.624, 7.906, 7.572], [9.552, 9.743, 11.001], [3.186, 5.488, 12.52], [6.546, 0.294, 11.572], [2.721, 0.344, 10.504], [0.422, 7.996, 5.206], [2.258, 8.995, 15.237], [6.841, 6.073, 10.711], [5.49, 6.319, 9.824], [3.931, 3.467, 7.116], [6.352, 2.299, 7.216], [4.395, 0.877, 6.305], [0.125, 0.099, 5.148], [2.744, 9.601, 5.355], [6.998, 1.907, 11.844], [1.673, 0.444, 11.746], [9.46, 7.758, 5.936], [9.79, 8.55, 12.055], [7.792, 2.586, 6.562], [8.871, 6.288, 5.716], [7.653, 4.44, 12.622], [5.362, 10.402, 10.441], [7.945, 7.12, 13.016], [8.246, 1.367, 5.573], [2.319, 8.479, 13.731], [8.867, 2.793, 7.774], [1.679, 1.877, 12.596], [2.251, 5.004, 8.647], [7.91, 5.144, 8.097], [1.599, 5.825, 12.435], [3.472, 9.816, 8.128], [10.216, 9.249, 9.612], [2.055, 2.16, 18.262], [8.548, 7.673, 18.17], [1.459, 9.384, 23.849], [6.0, 7.528, 18.185], [0.642, 7.788, 18.076], [8.512, 4.024, 18.204], [5.652, 5.789, 19.925], [6.701, 5.886, 23.851], [3.169, 9.363, 20.212], [3.274, 0.46, 18.168], [1.773, 7.634, 22.032], [9.517, 9.389, 23.799], [9.513, 5.893, 23.806], [8.478, 0.596, 18.193], [0.417, 2.608, 19.4], [5.554, 0.636, 23.42], [4.304, 4.143, 21.839], [8.146, 5.89, 22.33], [5.684, 9.345, 19.886], [4.602, 7.562, 19.728], [4.304, 0.636, 21.834], [7.029, 4.138, 22.036], [7.16, 5.809, 18.385], [7.028, 0.638, 22.035], [3.193, 7.635, 18.207], [4.26, 5.896, 23.797], [8.381, 5.904, 20.142], [2.049, 2.236, 16.297], [5.558, 4.138, 23.423], [4.634, 0.629, 19.722], [7.028, 7.638, 22.038], [4.511, 4.11, 19.664], [1.777, 0.636, 22.032], [9.556, 0.638, 21.845], [9.515, 2.388, 23.8], [6.702, 9.388, 23.852], [1.774, 4.14, 22.026], [2.892, 9.386, 22.316], [4.26, 9.389, 23.789], [9.788, 0.633, 19.673], [1.921, 9.342, 18.634], [0.311, 0.636, 23.426], [9.555, 4.14, 21.846], [5.553, 7.637, 23.424], [0.749, 0.466, 18.152], [0.312, 4.137, 23.427], [0.789, 5.405, 16.839], [0.309, 7.635, 23.43], [0.473, 9.375, 20.066], [1.458, 5.883, 23.85], [8.443, 9.38, 20.142], [1.458, 2.39, 23.843], [3.137, 5.906, 20.179], [3.177, 2.307, 20.104], [7.145, 2.308, 18.276], [2.894, 5.888, 22.318], [8.144, 9.388, 22.328], [4.261, 2.388, 23.788], [9.666, 4.116, 19.796], [6.702, 2.387, 23.847], [5.944, 0.633, 18.142], [5.91, 4.133, 18.007], [8.146, 2.387, 22.326], [9.785, 7.698, 19.752], [2.893, 2.389, 22.314], [5.704, 2.42, 19.853], [8.446, 2.337, 20.179], [9.556, 7.635, 21.846], [2.953, 4.162, 18.24], [1.909, 6.003, 18.41], [7.1, 9.387, 18.333], [4.303, 7.636, 21.836], [0.39, 5.794, 19.708], [0.216, 0.14, 15.42], [5.322, 7.504, 15.765], [7.272, 2.125, 16.167], [9.415, 3.514, 15.71], [8.509, 9.81, 13.898], [6.011, 4.136, 15.406], [6.84, 9.33, 16.329], [9.69, 6.824, 16.49], [7.779, 5.82, 16.421], [1.406, 7.16, 13.306], [3.771, 0.674, 15.543], [6.993, 0.277, 14.897], [2.635, 4.371, 15.429]]}, "structure_after_r2SCAN": {"cell_angstrom": [10.5, 10.5, 29.0], "elements": "O O O O Si Si O Si Si Si Si O O Si O O O O Si O O O Si O O O Si Si O Si Si Si Si O O O O Si O O O Si O Si O O O O Si O O O O O O Si Si O Si O O O O O Si O O O O Si O O Hf O O O O O O O O O O O O O O Hf O Hf O Hf O O Hf O O O O O Hf Hf O Hf O O O O O Hf O Hf Hf Hf O Hf O Hf O Hf O O O O O O Hf Hf Hf O Hf O O O Hf Hf Hf O O O O Hf Hf O O Tl Tl O Tl O Tl O Lu O O Tl Lu Tl", "tags": "11100110101111110100100100100100010101110111101110000011010011101010010111211112112221122211221212112121222222211222121212121112221211212112111211111111111111", "positions_angstrom": [[1.227, 3.306, 10.55], [9.8, 7.136, 14.642], [0.821, 4.307, 12.952], [1.158, 9.436, 7.226], [10.282, 9.322, 8.032], [7.059, 5.627, 12.253], [2.19, 9.621, 12.918], [3.871, 9.848, 6.54], [0.695, 2.931, 12.042], [7.702, 5.45, 6.492], [4.043, 0.153, 9.495], [4.484, 6.919, 10.887], [1.152, 5.898, 10.873], [9.03, 7.842, 13.428], [3.909, 7.694, 13.346], [9.624, 2.517, 12.122], [6.388, 6.367, 6.292], [0.173, 0.086, 11.568], [8.786, 3.986, 8.885], [4.925, 8.612, 6.37], [10.193, 4.712, 9.06], [4.45, 1.598, 8.862], [5.206, 7.167, 7.053], [8.045, 9.898, 10.963], [5.641, 7.363, 8.618], [8.546, 9.056, 5.452], [4.289, 6.433, 12.412], [4.771, 2.083, 7.348], [7.656, 3.997, 5.757], [1.124, 4.73, 9.748], [1.164, 9.407, 5.614], [3.706, 4.853, 7.948], [9.131, 0.048, 5.855], [4.845, 4.935, 9.128], [3.899, 6.18, 7.013], [8.105, 3.41, 10.173], [9.299, 10.493, 7.485], [8.094, 2.853, 11.67], [6.06, 10.073, 12.911], [5.604, 5.692, 12.966], [9.624, 7.906, 7.572], [9.612, 9.456, 11.058], [3.159, 5.276, 12.469], [6.603, 0.044, 11.495], [2.779, 0.222, 10.56], [0.422, 7.996, 5.206], [2.286, 8.553, 15.323], [6.837, 5.893, 10.656], [5.505, 6.269, 9.798], [3.931, 3.467, 7.116], [6.352, 2.299, 7.216], [4.395, 0.877, 6.305], [0.125, 0.099, 5.148], [2.744, 9.601, 5.355], [7.053, 1.642, 11.725], [1.759, 0.248, 11.84], [9.46, 7.758, 5.936], [9.799, 8.156, 12.002], [7.792, 2.586, 6.562], [8.871, 6.288, 5.716], [7.619, 4.13, 12.569], [5.423, 10.286, 10.332], [7.904, 6.762, 12.951], [8.246, 1.367, 5.573], [2.41, 8.233, 13.766], [8.867, 2.793, 7.774], [1.705, 1.753, 12.549], [2.251, 5.004, 8.647], [7.91, 5.144, 8.097], [1.586, 5.659, 12.41], [3.472, 9.816, 8.128], [10.287, 9.204, 9.61], [1.977, 1.147, 18.186], [8.488, 6.658, 18.024], [1.388, 8.316, 23.707], [5.944, 6.474, 18.066], [0.579, 6.765, 17.93], [8.455, 2.988, 18.069], [5.598, 4.749, 19.805], [6.631, 4.817, 23.71], [3.097, 8.304, 20.056], [3.21, -0.542, 18.043], [1.703, 6.565, 21.89], [9.446, 8.32, 23.657], [9.443, 4.824, 23.664], [8.417, -0.459, 18.041], [0.338, 1.57, 19.298], [5.484, -0.432, 23.278], [4.233, 3.075, 21.697], [8.075, 4.821, 22.188], [5.614, 8.305, 19.736], [4.531, 6.516, 19.593], [4.233, -0.432, 21.692], [6.959, 3.07, 21.894], [7.111, 4.767, 18.243], [6.958, -0.431, 21.894], [3.137, 6.591, 18.048], [4.189, 4.828, 23.655], [8.316, 4.857, 19.994], [1.964, 1.305, 16.224], [5.487, 3.069, 23.282], [4.569, -0.409, 19.59], [6.957, 6.569, 21.896], [4.442, 3.092, 19.528], [1.706, -0.432, 21.89], [9.485, -0.431, 21.704], [9.445, 1.319, 23.659], [6.632, 8.319, 23.71], [1.704, 3.071, 21.884], [2.821, 8.317, 22.174], [4.19, 8.32, 23.647], [9.706, -0.424, 19.536], [1.866, 8.315, 18.464], [0.241, -0.433, 23.285], [9.484, 3.071, 21.705], [5.483, 6.568, 23.282], [0.685, -0.549, 18.046], [0.241, 3.068, 23.286], [0.74, 4.47, 16.611], [0.238, 6.566, 23.288], [0.414, 8.323, 19.914], [1.387, 4.814, 23.708], [8.376, 8.326, 20.003], [1.388, 1.321, 23.701], [3.068, 4.868, 20.03], [3.105, 1.27, 19.984], [7.071, 1.297, 18.177], [2.824, 4.819, 22.177], [8.073, 8.319, 22.186], [4.19, 1.32, 23.646], [9.598, 3.078, 19.668], [6.632, 1.319, 23.706], [5.885, -0.387, 18.018], [5.839, 3.117, 17.873], [8.075, 1.319, 22.184], [9.725, 6.66, 19.609], [2.822, 1.32, 22.172], [5.62, 1.396, 19.728], [8.365, 1.281, 20.035], [9.486, 6.566, 21.704], [2.877, 3.138, 18.108], [1.841, 4.968, 18.232], [7.026, 8.348, 18.18], [4.233, 6.567, 21.694], [0.321, 4.733, 19.52], [0.092, -0.43, 15.485], [5.104, 6.546, 15.741], [7.205, 1.222, 16.102], [9.263, 2.698, 15.561], [8.519, 9.275, 13.923], [5.965, 3.227, 15.185], [6.712, 8.308, 16.183], [9.648, 5.947, 16.3], [7.78, 4.816, 16.273], [1.449, 7.017, 13.244], [3.812, -0.025, 15.568], [6.85, -0.538, 14.897], [2.536, 3.403, 15.215]]}, "run_times": ["melt and quench of 2 cells with the learned potential PET-MAD, 64 runs (158 atoms): 1,978 to 5,809 s each on 4 vCPUs (AMD EPYC, Intel Xeon).", "r²SCAN relaxation, 126 runs (158 atoms): 113 to 1,008 s each on 16 vCPUs (AMD EPYC, Intel Xeon).", "HSE06 single point, 3 runs (158 atoms): 393 to 486 s each on 16 vCPUs (AMD EPYC)."]}